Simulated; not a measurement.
{"formula": "BaRuO3", "space_group": "Pm-3m", "property": "magnetocrystalline anisotropy and orbital moments", "method": {"name": "r²SCAN with spin–orbit coupling, by second variation with a local stand-in for r²SCAN's exchange–correlation kernel in the spins' response", "program": "dft", "known_error": "On 20 ferromagnetic metals in our tests, given their measured structures and orders, it had the measured easy direction for 15 and the anisotropy constant within a factor of two for 10, but another order can reverse its sign."}, "notes": ["These values belong to the calculated collinear order, which may well not be the real one, and another order would have others.", "The finest k-mesh has 1,960 points, with 146 empty bands and a smearing of 0.1 eV.", "By its cubic symmetry the crystal has no anisotropy of second order.", "The remaining notes are on the crystal's structure and ground state.", "Without a U, r²SCAN can turn an insulating oxide or halide with moments into a metal.", "r²SCAN can give a metal moments that are too large, or that the real one lacks, and can choose the wrong order."], "caution": "The crystal's structure or ground state is in some doubt; see the notes after the results.", "structure": {"cell": {"a": 4.02}, "sites": [["Ba", "1a", 0, 0, 0], ["Ru", "1b", 0.5, 0.5, 0.5], ["O", "3c", 0, 0.5, 0.5]], "relaxed_in": "r²SCAN", "starting_structure": "a calculated one from the Open Quantum Materials Database"}, "values": {"anisotropy_constant_MJ_per_m3": null}, "ground_state": {"method": "r²SCAN", "program": "dft", "energy_above_hull_meV_per_atom": 32, "magnetic_order": "ferromagnetic"}, "notes_on_the_results": {"notes": ["The cell in which it was calculated lacks the crystal's cubic symmetry, so the constant below is only that cell's error, and isn't given as a value.", "None of the figures below is given as a value, since it is an oxide or a halide that comes out as a metal, which is often false and then spoils the anisotropy.", "Spin–orbit coupling is added to the collinear state by second variation. In r²SCAN the spin moments within atomic spheres are Ru 1.24, O 0.19 μB. The net spin moment gives μ₀M = 0.40 T.", "The easy axis comes out as b. Spins at right angles to it, along a, cost 0.003 meV per magnetic atom more, so K = 0.008 MJ/m³, to within about 0.150 from the k-points and their smearing.", "Orbital moments within atomic spheres, in second variation, with the spins along b and then along a, and positive where parallel to the atom's spin: Ru 0.019 and 0.019; O 0.005 and 0.005 μB.", "The remaining notes are on the crystal's structure and ground state.", "The crystal's relaxation began in space group Pnma with 20 atoms in the primitive cell, and ended within 0.03 Å of the higher symmetry of space group Pm-3m.", "The crystal lies 32 meV per atom above another structure of this formula, one from the Materials Project in space group P6_3/mmc.", "The ground state leaves out spin–orbit coupling, which is strong on Ru, and can change or remove the moments, and with them the order and any gap."]}, "run_times": {"this_property": ["r²SCAN single point with force-theorem magnetic anisotropy, 2 runs (20 atoms, 245 k-points, spin-polarised): 47 s and 3.0 min (1,960-point k-mesh for the non-self-consistent bands) on 16 vCPUs (AMD EPYC).", "pymatgen, Ewald sums of magnetic dipoles: 1 s on 4 vCPUs (Intel Xeon).", "Together these used 60 vCPU-minutes."]}}